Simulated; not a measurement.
{"formula": "BaCu4S3", "space_group": "Cmcm", "property": "point defect", "of": {"defect": "Cu vacancy", "site": ["Cu", "8f", 0, 0.092, 0.5218]}, "method": {"name": "r²SCAN supercell at one k-point, searched from several starting structures in PBEsol, corrected for its size, and set against HSE06's band edges", "program": "VASP 6.6.1, with our DFT code for the band edges and the permittivity, and pydefect 0.10.1 for the correction", "known_error": "This sort of defect wasn't checked systematically, but donors' levels deeper than 0.1 eV were 0.4 eV from measured ones on average, and anion vacancies' 0.6 eV; formation energies were 0.5 eV off for Schottky and Frenkel pairs, nearly all in halides, and a like calculation of neutral oxygen vacancies was 0.8 eV off."}, "notes": ["The remaining notes are on the crystal's structure and ground state.", "r²SCAN puts Cu's and Ag's filled d levels too high, so such a compound's gap is typically 0.6 to 1.1 eV too narrow, and can close."], "caution": "Some of these results are doubtful; see the notes after them.", "values": {"host_band_gap_eV": 0.88, "stable_charges": [0, -1], "transition_levels": [{"charges": "0/-1", "above_valence_band_eV": 0.01, "below_conduction_band_eV": 0.87, "kind": "shallow acceptor"}], "formation_energy_with_fermi_level_at_valence_band_top_eV": {"0": 0.29, "-1": 0.31}, "formation_energy_with_fermi_level_in_mid_gap_eV": -0.13, "growth_for_these_energies": {"favours_the_defect": "most", "chemical_potentials_from_elements_at_0_K_eV": {"Cu": 0.0}, "in_equilibrium_with": ["the phases into which the crystal would decompose, in its place", "elemental Cu"]}}, "structure": {"cell": {"a": 3.93, "b": 14.476, "c": 10.099}, "sites": [["Ba", "4c", 0, 0.2544, 0.25], ["Cu", "8f", 0, 0.092, 0.5218], ["Cu", "8f", 0, 0.5026, 0.1267], ["S", "4c", 0, 0.9422, 0.25], ["S", "8f", 0, 0.3504, 0.5513]], "relaxed_in": "r²SCAN", "starting_structure": "a measured one from the Crystallography Open Database"}, "ground_state": {"method": "r²SCAN", "program": "our DFT code", "energy_above_hull_meV_per_atom": 9, "magnetic_order": "none"}, "notes_on_the_results": {"notes": ["The perfect crystal gains by a distortion that a defect or a carrier set off in another calculation, so it is probably unstable at 0 K, and these numbers are for the undistorted form.", "Charges from +1 to −1 were calculated, in a supercell of 80 atoms whose images lie 10.1 Å apart. There, at one mean-value k-point, away from Γ, VASP relaxed ten defect structures with PBEsol, and then, with r²SCAN, the best at each charge that the defect held. A relaxation stops, often at its first step in the second functional, once it is predicted to gain under 4 meV more in the first or 8 meV in the second, and that gain is counted. One that runs out of steps may have up to 50 meV left. The size correction (after Kumagai and Oba) uses a static permittivity of 14 to 29 by axis, from our DFT code's perturbation theory with r²SCAN. That functional gives this crystal a direct gap of only 0.46 eV, so the permittivity is a rough one, from a coarse k-mesh that avoids the points of high symmetry. Of two sites it is on the one that is lowest at a charge of −1, by 0.08 eV in PBEsol. Its other charges were started only there, and on another site its levels may differ.", "Aligned by the mean electrostatic potential, HSE06's valence-band top lies 0.63 eV below r²SCAN's, and its conduction-band bottom 0.08 eV above r²SCAN's, whose gap is 0.18 eV with the supercell's settings. Unless it is said below, a deep level stays put while those edges move, so its depth changes by that edge's shift.", "The level (0/−1) is shallow: no deeper state of its hole was found by a search that began in PBEsol, and a hydrogen-like model with a calculated band mass of 0.47 free-electron masses binds it by roughly 0.015 eV.", "At a charge of −1, its 3 nearest S (at first 2.26 to 2.36 Å away) move about 0.05 Å inwards, and its 3 nearest Cu (at first 2.62 to 2.70 Å away) move by up to 0.2 Å outwards and 0.5 Å inwards.", "These energies put the crystal 9 meV per atom above its competing phases of other formulas, which is within the functional's error, so it is taken as level with them, which narrows the chemical potentials' range or fixes them.", "With the Fermi level less than 0.57 eV below the conduction-band bottom its energy is below zero, so it would form until it had pushed the Fermi level back."]}, "run_times": {"this_property": ["Our DFT code, r²SCAN single point (16 atoms, 48 k-points): 18 s on 4 vCPUs (AMD EPYC).", "Our DFT code, HSE06 single point with band energies (16 atoms, 81 k-points, bands at 1 k-point): 3.9 min on 16 vCPUs (AMD EPYC).", "Our DFT code, HSE06 single point (16 atoms, 81 k-points): 3.2 min on 16 vCPUs (AMD EPYC).", "Our DFT code, r²SCAN single point with band energies (16 atoms, 81 k-points, bands at 4 k-points): 20 s on 4 vCPUs (AMD EPYC).", "Our DFT code, r²SCAN DFPT permittivity and Born charges with their ground state (16 atoms, 48 k-points): 6.2 min on 16 vCPUs (AMD EPYC).", "Our DFT code, r²SCAN DFPT Γ-point phonons with their ground state (16 atoms, 48 k-points): 50 min on 16 vCPUs (AMD EPYC).", "pydefect, finite-size charge corrections, 9 runs: 2 to 4 s each on 4 vCPUs, summing to 24 s.", "Its runs, timed or not, include those on the perfect crystal, and any on an element, but not those behind its hull of competing phases."]}}